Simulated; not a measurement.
{"formula": "Mg3Au6In", "space_group": "P2_1/m", "property": "plasma frequency and Fermi velocity", "method": {"name": "r²SCAN", "program": "The DFT code and BoltzTraP2 26.3.1", "known_error": "In our tests on 28 metals, its plasma frequencies missed the measured ones by 13% in the median and were mostly too high, most of all in the magnets Fe and FeSn, at 1.7 and 2.6 times the measured."}, "notes": ["BoltzTraP2 interpolated the bands from 3304 irreducible k-points. The sums over the Fermi surface are at 300 K, without spin–orbit coupling. The plasma frequency is Drude's, unscreened. All electrons are taken to have one mean free path λ, which isn't calculated. Correlations that make electrons heavier are left out."], "structure": {"cell": {"a": 7.911, "b": 4.744, "c": 10.171, "beta": 109.92}, "sites": [["Mg", "2e", 0.0467, 0.25, 0.3797], ["Mg", "2e", 0.2692, 0.25, 0.9837], ["Mg", "2e", 0.8561, 0.25, 0.7885], ["Au", "2e", 0.1405, 0.25, 0.6833], ["Au", "2e", 0.3511, 0.25, 0.2772], ["Au", "2e", 0.5595, 0.25, 0.8791], ["Au", "2e", 0.6698, 0.25, 0.1735], ["Au", "2e", 0.7666, 0.25, 0.4887], ["Au", "2e", 0.9746, 0.25, 0.0801], ["In", "2e", 0.4468, 0.25, 0.5881]], "relaxed_in": "r²SCAN", "starting_structure": "a calculated one from the Alexandria database"}, "values": {"plasma_frequency_eV": 5.91, "rms_fermi_velocity_1e5_m_per_s": 9.63, "resistivity_times_mean_free_path_1e-16_ohm_m2": 14.4, "lowest_plasma_frequency_eV": 5.25, "highest_plasma_frequency_eV": 6.72, "resistivity_times_mean_free_path_along_best_axis_1e-16_ohm_m2": 11.3, "resistivity_times_mean_free_path_along_worst_axis_1e-16_ohm_m2": 18.2}, "ground_state": {"method": "r²SCAN", "program": "dft", "energy_above_hull_meV_per_atom": 25, "magnetic_order": "none"}, "notes_on_the_results": {"notes": ["The plasma frequency is 6.72 eV along b, 5.65 at 4° from [101] and 5.25 at 11° from [10−1], with a root mean square of 5.91. On their own k-mesh, these sums have 0.26 states per eV and atom at the Fermi level.", "The resistivity times λ is 11.3 × 10⁻¹⁶ Ω m² along b, 15.3 at 5° from [101] and 18.2 at 10° from [10−1], with a harmonic mean of 14.4."]}, "run_times": {"this_property": ["r²SCAN single point with band energies, 15 runs (20 atoms, 120 k-points): from 24 s (bands at 172 k-points) to 2.3 min (bands at 320 k-points) on 16 vCPUs, summing to 21 min.", "BoltzTraP2, band interpolation and Boltzmann transport, 4 runs (20 atoms, 10 bands): from 10 s (63 irreducible k-points) to 15 s (1,180 irreducible k-points) on 4 vCPUs (AMD EPYC), summing to 49 s.", "BoltzTraP2, band interpolation and Boltzmann transport (20 atoms, 10 bands, 3,304 irreducible k-points): 33 s on 32 vCPUs (AMD EPYC).", "Together these used 6.1 vCPU-hours."]}}